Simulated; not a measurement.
{"formula": "Ti2Au6Zn", "space_group": "C2/m", "property": "relaxed structure and formation energy", "method": {"name": "r²SCAN", "program": "our DFT code", "known_error": "On alloys and other crystals with few anions or none in our tests, it missed measured formation enthalpies by 0.05 eV per atom and volumes by 1.5% on average. Its competing phases and elements may have used any of our builds. Put on one zero, their energies agreed within 0.13 meV per atom in nine of ten, but about one magnetic run in fifty ended in another state."}, "notes": ["A learned potential took the relaxation's first steps, and DFT finished it. No distortion of lower symmetry was looked for, except any that an order of spins or orbitals brings, so the crystal may be unstable against one.", "The values with spin–orbit coupling rest on a further run, with no atom moved. All the others leave it out. In our tests on six compounds, our DFT code and VASP differed by 0.01 eV per atom on average in the coupling's effect on the formation energy.", "The hull is built from a list of measured and predicted phases of these elements, in the same method. Most of those were relaxed by a learned potential and then loosely by DFT, which in a few left the potential's cell as it was.", "In our tests the cohesive energies of 22 transition metals missed by 0.4 eV per atom on average, and a compound carries its elements' errors in proportion.", "The states at the Fermi level are averaged over about 0.1 eV.", "A label such as Au1 counts that element's sites, in the structure's order.", "The formation energy is relative to ω-Ti (lower in r²SCAN than its usual form), fcc Au and hcp Zn.", "Our list of phases has no other structure of this formula, so none was compared."], "values": {"formation_energy_eV_per_atom": -0.347, "energy_above_hull_meV_per_atom": 39, "cohesive_energy_eV_per_atom": 3.83, "band_gap_eV": 0.0, "states_at_fermi_level_per_eV_per_atom": 0.41, "unenhanced_sommerfeld_coefficient_mJ_per_K2_per_mol_of_atoms": 0.97, "density_g_per_cm3": 14.77, "volume_Å3_per_atom": 16.78, "magnetic_order": "none", "formation_energy_with_spin_orbit_eV_per_atom": -0.374, "band_gap_with_spin_orbit_eV": 0.0, "states_at_fermi_level_with_spin_orbit_per_eV_per_atom": 0.42, "dimensions_of_bonding": 3, "is_polar": false, "nearest_neighbours_Å": {"Au–Zn": 2.73, "Ti–Au": 2.76}, "neighbours": {"Ti": "10 Au at 2.76 to 2.86 Å", "Au1": "3 Zn (1 at 2.73, 1 at 2.84 and 1 at 2.86 Å), 5 Au at 2.75 to 2.88 Å and 2 Ti at 2.77 Å", "Au2": "4 Ti at 2.76 to 2.86 Å, 5 Au at 2.79 to 2.86 Å and 1 Zn at 2.84 Å", "Zn": "10 Au (2 at 2.73, 6 at 2.84 and 2 at 2.86 Å)"}, "shortest_distances_of_other_pairs_Å": {"Ti–Zn": 3.41, "Ti–Ti": 3.52}, "lowest_mixture_of_other_formulas": [{"formula": "TiAu2", "space_group": "Cmcm", "share_of_atoms": 0.667, "formation_energy_eV_per_atom": -0.489, "structure_is_from": "our own calculations"}, {"formula": "Au5Zn3", "space_group": "Ibam", "share_of_atoms": 0.222, "formation_energy_eV_per_atom": -0.192, "structure_is_from": "the Materials Project"}, {"formula": "Au3Zn", "space_group": "Cmce", "share_of_atoms": 0.111, "formation_energy_eV_per_atom": -0.149, "structure_is_from": "the Materials Project"}], "energy_above_that_mixture_meV_per_atom": 39}, "structure": {"cell": {"a": 4.841, "b": 14.732, "c": 4.843, "beta": 119.02}, "sites": [["Ti", "4g", 0, 0.1634, 0], ["Au", "4i", 0.3243, 0, 0.1698], ["Au", "8j", 0.167, 0.3327, 0.3293], ["Zn", "2c", 0, 0, 0.5]], "relaxed_in": "r²SCAN", "before_relaxation": {"source": "a calculated one from the Alexandria database", "space_group": "C2/m", "cell": {"a": 4.892, "b": 14.834, "c": 4.89, "beta": 118.93}, "sites": [["Ti", "4g", 0, 0.1634, 0], ["Au", "4i", 0.3239, 0, 0.1693], ["Au", "8j", 0.1666, 0.3323, 0.3285], ["Zn", "2c", 0, 0, 0.5]]}}, "notes_on_the_results": {"notes": ["No lower state came from starting with parallel or opposed spins."]}, "run_times": {"relaxation_and_ground_state": ["The learned potential PET-MAD, first guess at the structure, which DFT may not use (9 atoms): 10 s on 4 vCPUs (AMD EPYC).", "Our DFT code, r²SCAN single point, 3 runs (9 atoms): from 19 s (320 k-points, light settings) to 20 s (240 k-points, light settings) on 4 vCPUs (AMD EPYC), summing to 59 s.", "Our DFT code, r²SCAN single point, 9 runs: from 10 s (9 atoms, 240 k-points, spin-polarised, light settings) to 28 s (18 atoms, 160 k-points, spin-polarised, light settings) on 16 vCPUs (AMD EPYC), summing to 2.7 min.", "Our DFT code, r²SCAN relaxation (9 atoms, 320 k-points, 6 steps): 14 s on 16 vCPUs (AMD EPYC).", "Our DFT code, r²SCAN single point with band energies (9 atoms, 320 k-points, bands at 438 k-points): 14 s on 16 vCPUs (AMD EPYC).", "Our DFT code, r²SCAN single point with density of states (9 atoms, 120 k-points, 960-point k-mesh for the density of states): 12 s on 16 vCPUs (AMD EPYC).", "Our DFT code, r²SCAN+SOC single point with density of states (9 atoms, 120 k-points, 960-point k-mesh for the density of states): 37 s on 16 vCPUs (AMD EPYC).", "Together these used 68 vCPU-minutes."]}}